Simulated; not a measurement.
{"fragment": "Al(C2H5)(CH3O)", "formula": "AlC3H8O", "face": "D0₂₃-ZrAl₃(110)", "about": "Part of a network of reactions for the thermal atomic layer deposition of ZrAl3 on itself. The slab was cut from the crystal at rev-vdW-DF2's lattice (a = 4.007, c = 17.296 Å), and is 8.6 Å thick, with its lowest 57% of atoms held and Al outermost. In rev-vdW-DF2 it had the lowest surface energy of 26 endings of 5 low-index faces that aren't polar, each in its smallest cell, at chemical potentials midway between those of the film's equilibria with its two neighbouring solids. In rev-vdW-DF2's tests of this slab with Cl, CO and an adatom, a finer k-mesh than the energies' moved an energy of adsorption by up to 0.03 eV (1.9%), a wider cell (where the site was the same) by 0.01 eV (0.7%), and more held layers by 0.05 eV (3.6%), where the percentages are of those energies' mean size. The film is taken to be this form of the crystal, though it may grow in another, or be amorphous.", "method": "Plane-wave PAW DFT. rev-vdW-DF2 made the structures and vibrations, from starts that learned potentials proposed, and r²SCAN+rVV10, optB88-vdW and RPBE are single points on those structures. optB88-vdW is close kin to rev-vdW-DF2, so their agreement shows little, and RPBE has no dispersion, so it binds large fragments too weakly. A star marks what is adsorbed. Each fragment is alone in its cell on a clean face, where a film that grows is crowded and rough. Energies are electronic, with no zero-point energy unless they say so. The slab is Al66Zr18, with its lowest 48 atoms held, in a cell of 1.47 nm² by 27.5 Å, with a dipole correction. Its k-mesh is 2×2 shifted for structures and 3×3 shifted for energies, which are extrapolated from a Gaussian smearing of 0.2 eV. Each energy had a search for lower electronic states. rev-vdW-DF2's also tested for a magnet, and the other methods have spin only where it found one. Free molecules and solids were relaxed in rev-vdW-DF2 too, in cells and meshes of their own, and each method has one cutoff for them and the slab. Atoms count as bonded within 1.22 times the sum of their covalent radii plus 0.1 Å, and hollows of different stacking aren't told apart. Wavenumbers are with the slab held still, so by the reduced mass the stretch of a bond to one of its atoms is too low, by up to about half where that atom is much the lighter.", "search": "The learned potential PET-MAD relaxed 112 starts, which were made by docking it at random sites. It then tried 96 changes to the lowest. Another learned potential relaxed 144 more starts. DFT relaxed 5 of the proposed structures.", "known_errors": ["Against 9 binding energies of H, O and small molecules on Ru, Rh and Ir, derived from measurements, the mean absolute error was 0.33 eV (29% of the mean size) in rev-vdW-DF2, 0.49 (43%) in r²SCAN+rVV10, 0.33 (29%) in optB88-vdW and 0.29 (25%) in RPBE. In rev-vdW-DF2, all of them were too strong. RPBE's error is mostly that of NH₃ and two alkanes, which it binds too weakly or not at all. In rev-vdW-DF2, 7 differences between them of over 0.2 eV (0.61 on average) were 25% off, and 100% had the right sign. So rev-vdW-DF2 missed our pass mark (0.2 eV and 25%, with differences under 50% off and 85% right in sign). Trends between faces are barely tested. No measured case had a halogen, a precursor or a large ligand, or was on Mo or a compound.", "In all 26 whole reactions that were checked against tabulated enthalpies (of metal halides, carbonyls and RuO₄), all four methods put the way from the gaseous precursor to the film too far uphill, by a mean 1.6 to 1.9 eV a molecule (47% to 57% of the mean size). Their spread doesn't show this error, and how it's shared among the steps is unknown.", "A random 75 early fragments were searched again, about three times as hard and from another seed. In rev-vdW-DF2 that found a state over 0.1 eV lower (3% of a mean formation energy) in 6 of them, by at most 0.8 eV. The larger ones among them had had about 50 to 65 starts on PET-MAD, where later ones have 112."], "first_starts_that_became_something_else_on_PET-MAD": {"Al(C2H5)* + CH3O*": 3, "Al(CH3O)* + C2H5*": 2}, "formation_energy_eV": {"reaction": "Al(solid) + 3 CH4(g) + H2O(g) → Al(C2H5)(CH3O)* + 3 H2(g)", "rev-vdW-DF2": 0.07, "r²SCAN+rVV10": 0.24, "optB88-vdW": -0.16, "RPBE": 1.2, "range": "1.36 eV, 326% of their mean size (0.40 eV without RPBE)", "signs": "differ"}, "in_rev-vdW-DF2": {"bonded": "Al to 4 Al and 1 Zr; O to 1 Al", "bonds_to_the_slab_Å": {"Al1–Zr(s)": [2.82], "Al1–Al(s)": [2.86, 2.97, 3.01, 3.15], "O13–Al(s)": [1.88]}, "own_bonds_Å": {"Al1–C2": 1.98, "C2–C5": 1.54, "Al1–O13": 1.87, "C9–O13": 1.44}, "bader_charge_e": -0.48, "bader_charges_e": {"Al1": 1.2, "C2": -0.66, "C5": 0.03, "C9": 0.46, "O13": -1.47}, "work_function_eV": {"clean": 4.21, "with_it": 3.92}, "d_band_centre_of_the_bonded_atoms_when_clean_eV": 1.24, "largest_move_of_a_slab_atom_Å": 0.18, "poses_and_their_eV_above_it_on_the_structures_mesh": [["Al to 4 Al and 1 Zr; O to 1 Al", 0.0], ["Al to 3 Al and 1 Zr; O to 1 Al", 0.01]], "structure_Å": "Al1 0.00 0.00 1.31; C2 -0.88 -0.29 3.06; H3 -1.93 0.07 3.02; H4 -0.39 0.35 3.83; C5 -0.85 -1.76 3.50; H6 0.17 -2.16 3.54; H7 -1.31 -1.92 4.49; H8 -1.41 -2.40 2.78; C9 2.63 0.14 2.78; H10 2.07 -0.14 3.68; H11 2.85 1.22 2.80; H12 3.57 -0.42 2.73; O13 1.84 -0.17 1.62; Zr(s) -0.27 0.15 -1.49; Al(s) -0.74 2.63 0.05; Al(s) -2.78 0.63 -0.01; Al(s) 2.43 -0.35 -0.16; Al(s) 0.29 -2.45 -0.34"}, "run_times": ["a search for a fragment's poses with the learned potential PET-MAD (97 atoms): 913 s on 16 vCPUs (Intel Xeon).", "relaxations with a learned potential, and not DFT (97 atoms): 12 s on one shared H100.", "rev-vdW-DF2 relaxation of a slab, 6 runs (84 to 97 atoms): 34 to 578 s each on 16 vCPUs (AMD EPYC, Intel Xeon).", "rev-vdW-DF2 single point on a slab, with a search for lower electronic states, 3 runs (84 to 97 atoms): 20 to 343 s each on 16 vCPUs (AMD EPYC).", "r²SCAN+rVV10 single point on a slab, with a search for lower electronic states, 2 runs (84 to 97 atoms): 112 to 140 s each on 16 vCPUs (AMD EPYC).", "optB88-vdW single point on a slab, with a search for lower electronic states, 2 runs (84 to 97 atoms): 64 to 71 s each on 16 vCPUs (AMD EPYC).", "RPBE single point on a slab, with a search for lower electronic states, 2 runs (84 to 97 atoms): 30 to 36 s each on 16 vCPUs (AMD EPYC).", "rev-vdW-DF2 force constants of an adsorbate by finite differences in the DFT code, 3 runs (97 atoms): 389 to 651 s each on 16 vCPUs (AMD EPYC, Intel Xeon)."]}